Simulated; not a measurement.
{"material": "amorphous N₅₅Si₄₅ at 2.714 g/cm³", "nominal_atomic_percent": {"N": 55.0, "Si": 45.0}, "how_its_cells_were_made": "Learned potentials (NEPs) cooled 6 melts of about 100 atoms (starting temperature 4400 to 4900 K) at 7.8 to 130 K/ps, at the stated density. Of several coolings of each, the amorphous one of lowest energy was annealed by the learned potential PET-MAD. The amorphous ones were 4 from NEP89 and 1 from the NEP fitted to PBEsol. VASP, in r²SCAN+rVV10 without spin, then relaxed each glass's atoms at 0 K. Springs hindered gas molecules from forming while it was hot. The density is an input. So fast a quench leaves far more dangling bonds than a real film has, and the composition may really crystallise or unmix.", "remarks": ["Some of these results are doubtful; see the notes after them."], "cells": 5, "density": {"method": "It's an input.", "g_per_cm3": 2.71}, "pressure": {"method": "The static pressure at that density, in r²SCAN+rVV10 by our DFT code.", "known_error": "It was within 1.5 GPa of VASP's in 19 films. It depends on the quench, and isn't a prediction of a deposited film's stress.", "gpa": -8.1}, "thermal_conductivity": {"method": "Calculated by the harmonic theory of Allen and Feldman, in r²SCAN+rVV10 without spin, by our plane-wave PAW DFT code. That relaxed each cell's atoms again at its volume, to 0.003 eV/Å, and found its force constants by perturbation theory, at 500 eV and the k-point (¼, ¼, ¼). They were interpolated to 4×4×4 wavevectors, with the long-ranged forces of the Born charges. Those forces are left out in cell 5, where the filled and empty levels at that k-point, which may be a defect's, lie within 0.5 eV, and the levels there are smeared by 0.05 eV. A mode's diffusivity sums its couplings to the others by the heat flux, and we gave that sum's delta function a Gaussian's standard deviation of 1.7 to 1.8 meV, which is four spacings of the lower half of the modes. The modes have Bose–Einstein statistics, and the structure is frozen at every temperature. Anharmonicity, the long free paths of sound waves, any electrons' heat and a film's interfaces are left out.", "known_error": "It failed its check, and can read far too low. For 17 films of silicon nitride, silicon and carbon at room temperature, it gave a median 0.7 of the measured value, and 0.4 to 1.0 for eight in ten. It told them apart no better than one constant does. Hydrogenated silicon came out at a third of the measured value, and a bulk diamond-like carbon at under a tenth. Three carbon films read 0.8 to 1.5 at room temperature, and 0.4 to 0.9 at 100 K.", "numerical_tests": "In tests on ten networks' cells, more k-points moved the value at 300 K by 1% or less, and the Born charges' forces by up to 3%. Twice the atoms raised silicon's by 11%. VASP's force constants, with our own sum, agreed within about 1% in one cell.", "cautions": ["Some of these results are doubtful; see the notes after them."], "at_300_k_w_per_m_k": 1.27, "its_standard_error_over_the_cells": 0.02, "by_cell_at_300_k_w_per_m_k": {"1": 1.33, "2": 1.29, "3": 1.24, "4": 1.3, "5": 1.21}, "thermal_diffusivity_at_300_k_mm2_per_s": 0.66, "by_temperature_w_per_m_k": {"100 K": 0.474, "150 K": 0.764, "200 K": 0.987, "250 K": 1.15, "300 K": 1.27, "400 K": 1.43, "500 K": 1.53, "600 K": 1.59}, "notes_on_the_results": {"cautions": ["In cell 3, the Bragg reflections are near or over our limit for a glass, so there may be some crystalline order.", "In cell 2, halving or doubling the Gaussian changes the value at 300 K by 10%.", "In every cell, halving or doubling the Gaussian changes the value at 100 K by 17 to 24%."]}}, "minimum_thermal_conductivity": {"method": "Cahill and Pohl's formula, for comparison, with the speeds of sound from Voigt's averages of VASP's r²SCAN+rVV10 elastic constants. For those a learned potential proposed how the ions follow a strain.", "known_error": "For 17 films, the value at 300 K was a median 0.75 of the measured one, and 0.55 to 1.5 for eight in ten. It told them apart no better than one constant does.", "longitudinal_and_transverse_speeds_km_per_s": [9.7, 5.83], "at_300_k_w_per_m_k": 1.5, "at_high_temperature_w_per_m_k": 2.2}, "thermodynamics": {"method": "Our harmonic sums over the same r²SCAN+rVV10 modes of our DFT code, at constant volume.", "known_error": "They weren't checked against measurements. They leave out anharmonicity, expansion, the glass transition and the configurational entropy.", "heat_capacity_j_per_g_k": {"100 K": 0.165, "150 K": 0.324, "200 K": 0.474, "250 K": 0.603, "300 K": 0.711, "400 K": 0.868, "500 K": 0.969, "600 K": 1.03}, "vibrational_entropy_at_300_k_j_per_k_and_mole_of_atoms": 10.6, "zero_point_energy_mev_per_atom": 104.0}, "vibrations": {"method": "Our sums over the same harmonic r²SCAN+rVV10 modes and Allen–Feldman diffusivities of our DFT code, with the cells pooled. A participation ratio is 1 where all atoms share a mode's energy equally.", "known_error": "They weren't checked against measurements. In four cells of various glasses, VASP's wavenumbers agreed within about 5 cm⁻¹ (root mean square). So small a cell describes the lowest band poorly, and overstates a localised mode's participation ratio.", "columns": ["per cent of the modes", "their mean diffusivity in mm²/s", "per cent of the conductivity at 300 K", "their mean participation ratio at Γ", "per cent of the infrared intensity at Γ, by the Born charges of cells 1, 2, 3 and 4"], "by_wavenumber_per_cm": {"0 to 100": [0.7, 4.078, 7.6, null, 0.0], "100 to 200": [6.9, 1.184, 20.3, 0.42, 0.4], "200 to 300": [12.2, 0.785, 22.3, 0.5, 1.1], "300 to 400": [14.7, 0.69, 21.0, 0.5, 2.3], "400 to 500": [12.9, 0.559, 13.1, 0.48, 6.4], "500 to 600": [9.8, 0.465, 6.9, 0.44, 6.9], "600 to 700": [9.5, 0.309, 3.7, 0.36, 12.1], "700 to 800": [9.6, 0.189, 1.8, 0.25, 26.2], "800 to 900": [10.2, 0.237, 1.9, 0.26, 25.1], "900 to 1000": [7.8, 0.258, 1.2, 0.23, 13.0], "1000 to 1100": [3.8, 0.214, 0.4, 0.12, 4.2], "1100 to 1200": [1.5, 0.035, 0.0, 0.03, 1.3], "1200 to 1300": [0.5, 0.021, 0.0, 0.02, 0.9]}}, "dielectric_response": {"method": "Perturbation theory in r²SCAN+rVV10 by our DFT code, on a shifted 2×2×2 mesh, with the ions' part from the harmonic modes at Γ. One soft mode can dominate that part in a cell, so these are medians over cells 1, 2, 3 and 4.", "known_error": "These weren't checked against measurements, and defect levels in a quenched cell's gap can inflate them. In 16 cells the electronic constant was a median 7% above that of a method in VASP, and the static one 11%.", "electronic_dielectric_constant": 4.47, "static_dielectric_constant": 8.66, "mean_born_charges_e": {"N": -2.51, "Si": 3.08}}, "notes_on_the_results": {"remarks": ["1 of the 6 melts ended with crystallites or stacked layers, and is left out."]}, "run_times": ["r²SCAN+rVV10 relaxation, perturbation theory with a field and Allen–Feldman sums in our DFT code, 4 runs (98 to 102 atoms): 481 to 752 s each on 16 vCPUs (AMD EPYC).", "r²SCAN+rVV10 relaxation, perturbation theory and Allen–Feldman sums in our DFT code (98 atoms): 465 s on 16 vCPUs (AMD EPYC)."]}